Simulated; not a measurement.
{"formula": "SrCuCrTe3", "space_group": "Cmcm", "property": "band gap", "method": {"name": "HSE06, without phonons or spin–orbit coupling", "program": "dft", "known_error": "In our tests HSE06 left no gap in two magnets that are measured to have one of about 1 eV or more."}, "notes": ["The calculation keeps the crystal's symmetry, so it could miss a gap that needs orbitals or charges to order, or atoms to pair.", "The remaining notes are on the crystal's structure and ground state.", "r²SCAN+rVV10 can give a metal moments that are too large, or that the real one lacks, and can choose the wrong order."], "caution": "The crystal's structure or ground state is in some doubt; see the notes after the results.", "values": {"band_gap_eV": 0.0}, "structure": {"cell": {"a": 4.19, "b": 13.78, "c": 10.725}, "sites": [["Sr", "4c", 0, 0.2386, 0.25], ["Cu", "4c", 0, 0.5375, 0.25], ["Cr", "4a", 0, 0, 0], ["Te", "4c", 0, 0.9286, 0.25], ["Te", "8f", 0, 0.3675, 0.5425]], "relaxed_in": "r²SCAN+rVV10", "starting_structure": "a calculated one from the Open Quantum Materials Database"}, "ground_state": {"method": "r²SCAN+rVV10", "program": "dft", "energy_above_hull_meV_per_atom": 86, "band_gap_eV": 0.0, "band_gap_with_spin_orbit_eV": 0.0, "magnetic_order": "ferromagnetic", "kind_of_order_is_decided_in_this_method": false}, "notes_on_the_results": {"notes": ["It isn't counted as a half-metal in HSE06: the minority spin has a gap of 1.45 eV, but the Fermi level lies at or beyond its lower edge.", "The remaining notes are on the crystal's structure and ground state.", "The magnetic order is undecided, since the lowest states are too close to rank with confidence."]}, "run_times": {"this_property": ["HSE06 single point with band energies (12 atoms, 81 k-points, bands at 8 k-points, spin-polarised): 1.7 min on 16 vCPUs (AMD EPYC).", "HSE06 single point with band energies (12 atoms, 81 k-points, bands at 8 k-points, spin-polarised): 60 s on 32 vCPUs (AMD EPYC).", "PBEsol+U single point, 6 runs (12 atoms, 12 k-points, spin-polarised): 6 to 18 s each on 4 vCPUs (AMD EPYC), summing to 73 s.", "PBEsol+U search for the lowest filling of the orbitals (12 atoms, 12 k-points, spin-polarised, light settings): 52 s on 4 vCPUs (AMD EPYC).", "Together these used 68 vCPU-minutes."]}}